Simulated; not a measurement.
{"formula": "Ba2Zn2ClF7", "space_group": "P2_1/m", "property": "Seebeck coefficient against doping and temperature", "of": {"carriers": "electrons"}, "method": {"name": "Boltzmann equation at a constant relaxation time, on HSE06's bands with spin–orbit coupling, as our own script fitted them to its levels and r²SCAN's", "program": "The DFT code and BoltzTraP2 26.3.1", "known_error": "In our only tests with gaps over 1 eV in r²SCAN, on three oxides and TiCoSb, whose gaps reach 2.2 eV, it fell short of all 14 measured coefficients, typically by a third."}, "notes": ["BoltzTraP2 interpolated the bands from 684 k-points that symmetry leaves distinct, and misses further points near the edges by about 8 meV.", "Each mass is that of one parabolic band with as many electrons and the same conductivity or Seebeck coefficient.", "The values without an axis are for grains of all orientations side by side. In so low a symmetry the axes are the conductivity's principal ones, which are found anew at each doping and temperature.", "While one sign of carrier conducts, the coefficient depends on how the relaxation time changes with energy, and not on its length. The second set of values has scattering in proportion to the density of states, which in doped crystals missed measurements by more, nearly always falling short, and sometimes had the wrong sign.", "The highest power factor is sought among the dopings of 10¹⁷ to 10²¹ per cm³ that give the coefficient the carriers' own sign, and leave the Fermi level within 0.5 eV of the gap.", "Doping only moves the Fermi level in the static crystal's bands, which is crude at 10²¹ per cm³. Phonon drag and polarons are left out, and whether the crystal can be so doped or so heated isn't calculated.", "The remaining notes are on the crystal's structure and ground state.", "The gap of a halide in r²SCAN is typically 25 to 35% too narrow, by our tests."], "caution": "Some of these results are doubtful; see the notes after them.", "structure": {"cell": {"a": 7.668, "b": 5.797, "c": 8.923, "beta": 106.9}, "sites": [["Ba", "2e", 0.1662, 0.25, 0.4107], ["Ba", "2e", 0.2017, 0.25, 0.9267], ["Zn", "2e", 0.6724, 0.25, 0.2662], ["Zn", "2e", 0.6851, 0.25, 0.8281], ["Cl", "2e", 0.62, 0.25, 0.5311], ["F", "2e", 0.7544, 0.25, 0.0678], ["F", "4f", 0.1271, 0.5075, 0.1587], ["F", "4f", 0.1396, 0.5014, 0.6549], ["F", "4f", 0.493, 0.0024, 0.1702]], "relaxed_in": "r²SCAN", "starting_structure": "a measured one from the Crystallography Open Database"}, "values": {"seebeck_coefficient_microvolt_per_K": null}, "ground_state": {"method": "r²SCAN", "program": "dft", "energy_above_hull_meV_per_atom": 0, "magnetic_order": "none"}, "notes_on_the_results": {"notes": ["The fit to HSE06's levels misses by more than our check allows. So the figures are only a guide, and aren't counted as this crystal's values.", "The bands are r²SCAN's, corrected by a fit to HSE06's own levels at 60 k-points. Near the edges the fit misses a point that is left out of it by about 63 meV, on average.", "The bands have a gap of 6.30 eV, against a gap of 5.24 eV in r²SCAN with spin–orbit coupling.", "Within 0.3 eV of their bottom, the conduction bands have minima at Γ (one valley). Near the valence band's top the fit misses one of HSE06's own levels by 138 meV.", "A null Seebeck coefficient at one doping is where the Fermi level would lie over 0.5 eV beyond the gap, which wasn't calculated."]}, "run_times": {"this_property": ["r²SCAN+SOC single point with band energies, 15 runs (24 atoms, 24 k-points): from 16 s (bands at 6 k-points) to 2.1 min (bands at 65 k-points) on 16 vCPUs, summing to 12 min.", "Gaussian-process model of a hybrid's correction to the bands, 5 runs: 2 to 9 s each on 4 vCPUs (Intel Xeon), summing to 28 s.", "HSE06+SOC single point with band energies, 8 runs (24 atoms, 12 k-points, light settings): from 48 s (bands at 6 k-points) to 2.4 min (bands at 9 k-points) on 32 vCPUs, summing to 15 min.", "BoltzTraP2, band interpolation and Boltzmann transport (24 atoms, 9 bands, 684 irreducible k-points): 19 s on 4 vCPUs (Intel Xeon).", "BoltzTraP2, band interpolation and search for valleys (24 atoms, 9 bands, 684 irreducible k-points): 15 s on 4 vCPUs (Intel Xeon).", "Together these used 11 vCPU-hours."]}}